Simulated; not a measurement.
{"formula": "MnPd4Zn", "space_group": "C2/m", "property": "Bader charges", "method": {"name": "r²SCAN, with Bader's analysis of the density", "program": "our DFT code", "known_error": "In our tests on over 100 crystals, our DFT code's and VASP's mean charges of an element differed by 0.01 e in the median, and by about 0.3 e at most, in perchlorates, where our DFT code's match a calculation with all the electrons."}, "notes": ["A Bader charge is not an oxidation state: in a salt it's usually smaller, and in an alloy it also counts how the atoms share the space.", "Our own script averages the atoms' charges, and gives any maximum of the density on a bond between two like atoms of a non-metal or metalloid to those atoms.", "Electrons between the atoms, as in an electride, count as an atom's unless the density has a maximum there.", "The remaining notes are on the crystal's structure and ground state.", "r²SCAN can give a metal moments that are too large, or that the real one lacks, and can choose the wrong order."], "structure": {"cell": {"a": 10.835, "b": 2.888, "c": 5.792, "beta": 105.47}, "sites": [["Mn", "2a", 0, 0, 0], ["Pd", "4i", 0.3413, 0, 0.1743], ["Pd", "4i", 0.3445, 0, 0.6681], ["Zn", "2c", 0, 0, 0.5]], "relaxed_in": "r²SCAN", "starting_structure": "a calculated one from the Alexandria database"}, "values": {"mean_charges_e": {"Mn": 0.9, "Pd": -0.35, "Zn": 0.49}, "mean_basin_volumes_Å3": {"Mn": 10.6, "Pd": 16.5, "Zn": 10.9}}, "ground_state": {"method": "r²SCAN", "program": "our DFT code", "energy_above_hull_meV_per_atom": 29, "magnetic_order": "antiferromagnetic"}, "run_times": {"this_property": ["Our DFT code, r²SCAN single point with Bader charges (12 atoms, 560 k-points, spin-polarised): 2.0 min on 16 vCPUs (AMD EPYC)."]}}